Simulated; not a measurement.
{"formula": "Cs2YMg3F12", "space_group": "R-3m", "property": "electric field gradients and quadrupole couplings", "method": {"name": "r²SCAN", "program": "dft", "known_error": "In our tests on 74 crystals, none a known magnet or with a U, 83 quadrupole couplings lay typically 10% from the measured ones, but small ones can be far off, and in four salts with nearly degenerate d orbitals Fe's Mössbauer splittings were mostly 1.6 to 3 times too large."}, "notes": ["The gradients are for atoms at rest. Vzz is the tensor's principal value of largest size. A coupling is the size of eQVzz/h, for the isotope's tabulated quadrupole moment Q (Stone, IAEA, INDC(NDS)-0833, 2021). A site's number counts its element's sites in the structure's order.", "The gradients are those of the magnetic state, whose order, uneven filling of the orbitals or slight distortion can give a site a gradient or an asymmetry that the structure's symmetry forbids. Where it makes a site's atoms differ, the largest is given. An NQR line leaves out the hyperfine field of that order, which would split it.", "The remaining notes are on the crystal's structure and ground state.", "r²SCAN can give a metal moments that are too large, or that the real one lacks, and can choose the wrong order."], "caution": "Some of these results are doubtful; see the notes after them.", "structure": {"cell": {"a": 7.438, "c": 18.691}, "sites": [["Cs", "6c", 0, 0, 0.3839], ["Y", "3a", 0, 0, 0], ["Mg", "9d", 0.5, 0, 0.5], ["F", "18h", 0.1267, 0.8733, 0.18], ["F", "18h", 0.1426, 0.8574, 0.9383]], "relaxed_in": "r²SCAN", "starting_structure": "a calculated one from the Alexandria database"}, "values": {"sites": {"Cs": {"Vzz_1e21_V_per_m2": -0.77, "asymmetry": 0.0, "isotope": "133Cs", "quadrupole_coupling_size_MHz": 0.064, "highest_NQR_line_MHz": 0.014}, "Y": {"Vzz_1e21_V_per_m2": 5.65, "asymmetry": 0.0}, "Mg": {"Vzz_1e21_V_per_m2": 0.4, "asymmetry": 0.76, "Vzz_axis": "at 80° to its shortest bond (to F)", "isotope": "25Mg", "quadrupole_coupling_size_MHz": 1.95, "highest_NQR_line_MHz": 0.536}, "F1": {"Vzz_1e21_V_per_m2": 5.79, "asymmetry": 0.96}, "F2": {"Vzz_1e21_V_per_m2": 1.93, "asymmetry": 0.13}}}, "ground_state": {"method": "r²SCAN", "program": "dft", "energy_above_hull_meV_per_atom": 51, "magnetic_order": "ferromagnetic", "kind_of_order_is_decided_in_this_method": false}, "notes_on_the_results": {"notes": ["At Cs, Y, F1 and F2, a coarser mesh of k-points may change the gradient by up to a quarter, or by 0.04 × 10²¹ V/m² where it is small.", "Where the asymmetry is near 1, Vzz's sign and axis say little.", "The remaining notes are on the crystal's structure and ground state.", "The magnetic order is undecided, since a rougher run with opposed spins, which are slight within the atomic spheres, ended near or below parallel spins and wasn't followed up.", "The ground state's Fermi level lies about 0.1 eV below a gap of about 7.6 eV, with 1 hole between them for every 18 atoms. The crystal's carriers and moments are those of holes in its anions' p bands. A functional without exact exchange spreads such holes too far, and so can a hybrid on the same symmetric structure. A real crystal would probably trap them, on single anions or in bonds between two, and not be a magnetic metal."]}, "run_times": {"this_property": ["r²SCAN single point with electric field gradients, 2 runs (18 atoms, spin-polarised): 51 s (7×7×7 k-mesh) and 67 s (9×9×9 k-mesh) on 16 vCPUs (Intel Xeon)."]}}